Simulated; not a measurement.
{"formula": "SrCaMo2O8", "space_group": "I-4m2", "property": "large polarons", "method": {"name": "r²SCAN, by Fröhlich's model and Feynman's solution of it, from the band masses, the Born charges and the vibrations at Γ", "program": "dft", "known_error": "In our tests on six simple semiconductors and halides, the electrons' coupling lay within 20% of the value that follows from measurements in five (listed by Devreese, arXiv:cond-mat/0004497) and was half of it in CuCl (whose measured phonon we took from memory), and holes, edges of d or f bands and compounds of Pb, Bi or Po weren't tested."}, "notes": ["Masses are in electron masses, at the polar phonons' energy from each band edge, and α is the Fröhlich coupling. The model leaves out short-range forces, which can trap a carrier whatever its α.", "The remaining notes are on the crystal's structure and ground state.", "In a wide-gap oxide of Ti, V, Nb, Ta, Mo or W, the gap in r²SCAN is typically 0 to 15% below the measured edge of absorption, by our tests."], "caution": "Some of these results are doubtful; see the notes after them.", "structure": {"cell": {"a": 7.53, "c": 6.707}, "sites": [["Sr", "2a", 0, 0, 0], ["Ca", "2c", 0, 0.5, 0.25], ["Mo", "2b", 0, 0, 0.5], ["Mo", "2d", 0, 0.5, 0.75], ["O", "8i", 0.187, 0, 0.6598], ["O", "8i", 0.3184, 0, 0.084]], "relaxed_in": "r²SCAN", "starting_structure": "a calculated one from the Alexandria database"}, "values": {"electron_frohlich_coupling": 3.75, "electron_polaron_binding_meV": 196, "electron_polaron_mass_m_e": 2.9, "hole_frohlich_coupling": 10.8, "hole_polaron_binding_meV": null, "hole_polaron_mass_m_e": null, "mean_longitudinal_polar_phonon_meV": 49}, "ground_state": {"method": "r²SCAN", "program": "dft", "energy_above_hull_meV_per_atom": 51, "magnetic_order": "none"}, "notes_on_the_results": {"notes": ["ε∞ is 3.11 and ε₀ is 8.01, and 1/ε∞ − 1/ε₀, as a mean over directions, is 0.194. The longitudinal polar modes that screen most lie between 29 and 116 meV. One mean stands for them only roughly.", "Electrons, at Γ: the conductivity mass is 1.2, and α uses ⟨√m⟩² = 1.2. Summed over the polar modes, α is 3.75, and with a mean phonon of 50 meV the length √(ħ/2mω) is 7.9 Å. The polaron is bound by 196 meV, and its mass is 2.9.", "Holes, at Γ: the conductivity mass is 8.3, and α uses ⟨√m⟩² = 10. Summed over the polar modes, α is 10.77, and with a mean phonon of 49 meV the length √(ħ/2mω) is 2.8 Å. The polaron is bound by 750 meV, and its mass is 1900. The polaron's binding and mass count as no value, since so strongly coupled a carrier may well trap itself and hop, which a large polaron's model doesn't describe."]}, "run_times": {"this_property": ["r²SCAN DFPT Γ-point phonons, permittivity and Born charges with their ground state (12 atoms, 45 k-points, further k-points of its own for the field's response): 24 s on 16 vCPUs (Intel Xeon).", "r²SCAN single point with band energies, 3 runs (12 atoms, 45 k-points): from 17 s (bands at 15 k-points) to 30 s (bands at 49 k-points) on 4 vCPUs (Intel Xeon), summing to 67 s.", "Together these used 11 vCPU-minutes."]}}